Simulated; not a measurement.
{"material": "A free film of polar orthorhombic (Pca2₁) HfO2 with (001) faces, 4 layers of cations thick, with its lattice free, bare", "series": ["A free film of polar orthorhombic (Pca2₁) HfO2 with (001) faces, 4 layers of cations thick, bare. What changes is the strain.", "A free film of polar orthorhombic (Pca2₁) HfO2 with (001) faces, with its lattice free, bare. What changes is the thickness.", "A free film of HfO2 with faces that come from the fluorite cube's {100}, 4 layers of cations thick, with its lattice free, bare. What changes is the phase and its face.", "A free film of a compound in the phase polar orthorhombic (Pca2₁) with (001) faces, 4 layers of cations thick, with its lattice free, bare. What changes is the compound."], "method": "Plane-wave PAW DFT in VASP 6.6.1, with static nuclei and a 600 eV cutoff, on a neutral periodic film of Hf8O16 with 14 Å of vacuum and a dipole correction. It was cut from the crystal's r²SCAN+rVV10 structure (indexed on a cell of 5.225, 5.015 and 5.038 Å at 90.0°, 90.0° and 90.0°), with a face of 5.015 × 5.225 Å at 90.0°. Energies are on a 2×2 k-mesh that is shifted off Γ. Levels are on a 2×2 one with Γ, which can miss a band's edge, and so are HSE06's energies, as differences from r²SCAN+rVV10's. One-shot HSE06 is HSE06's energy and levels on r²SCAN+rVV10's orbitals, without self-consistency. There is no vibrational energy, substrate or electrode. It began as the film that was found at that lattice with the help of the learned potential PET-MAD, whose search is in its own record, and r²SCAN+rVV10 then relaxed its atoms and its face's cell, with steps from PET-MAD. Areas are those before that, and its bonds are compared with the crystal's with that strain undone. Every atom was free, with no symmetry. The other functionals' values are single points on that structure and on its crystal's. By our own marks, a film keeps its phase if at most a twentieth of its middle layers' bonds break, as few are new, and as vectors they lie within 0.35 Å of the crystal's on average. A bond that moves by over 1.2 Å counts as broken.", "known_errors": ["r²SCAN+rVV10's bare surface energies, as means over Wulff shapes, against 17 measured on oxides, nearly all by calorimetry on powders: 28% off on average (our mark is 25%), and 7 are too large in size; the changes between them are 79% off (mark 50%), and 37 of 49 go the right way. This missed our marks. The measurements disagree too: monoclinic ZrO2 has 3.45 J/m² by its heat of solution (Radha et al., 2009), and 1.93 by that of adsorbing water (Drazin and Castro, 2015).", "r²SCAN+rVV10's shifts of the outer atoms, against 18 from diffraction on TiO2, Al2O3, MgO and ZnO: 64% off on average (our mark is 40%), and 12 are too large in size; 16 of 18 have the right sign. This missed our marks.", "The crystals' ionisation energies in HSE06, one-shot or self-consistent, against 9 from photoemission on oxides and GaN: 7% off on average (our mark is 10%), and 3 are too large in size; the changes between them are 71% off (mark 50%), and 24 of 27 go the right way. This missed our marks.", "A search with twice the effort, from another seed, found a lower form, by over 0.02 J/m², in 0 of 40 bare films that keep their phase. The largest gain was 0.00 J/m², or 0% of their mean surface energy.", "The records give the forms so found, but a film with no such start may have missed as much.", "In PBEsol, Quantum ESPRESSO's energies for each area differ from VASP's by 1.1% on average, in 82 of our bare films.", "On average over the 348 of our bare HfO2 films that had both, one-shot HSE06 differs from self-consistent HSE06 by 0.3% in the energy for each area, +0.05 eV (+0.6%) in the ionisation energy and +0.13 eV (+2.5%) in the gap.", "Another code, our DFT code, with its own PAW files, puts the polar, antipolar and tetragonal crystals' r²SCAN+rVV10 energies over the monoclinic's within 2.1 meV per cation of VASP's, and within 3.5%."], "doubts": ["Some of these results are doubtful; see the notes after them."], "thickness_at_the_crystal's_density_nm": 1.01, "r²SCAN+rVV10_phase": "Of the 42 bonds that its middle has as cut, it has broken 8, and it has made 4 new. As vectors they lie 0.75 Å from the crystal's. The coordination there is 5.8. So it has left its phase, as it was cut. Of the compound's crystals that we calculated, each turned and strained to fit, the nearest to its middle is tetragonal (P4₂/nmc), with the atoms a root-mean-square 0.20 Å off, and the next is cubic P-43m (the rhombohedral R3m phase before any strain), at 0.29 Å. That is no close fit.", "energies": {"about": "The film's energy over that of its crystal, for the area of its two faces, so it's their mean.", "excess_energy_J_per_m2": {"r²SCAN+rVV10": 1.478, "r²SCAN": 1.204, "PBEsol": 1.149, "LDA": 1.418, "one-shot HSE06": 1.02, "HSE06": 1.017, "spread_as_percent_of_the_main_value": 31}, "the_compound's_usual_phase": "monoclinic (P2₁/c)", "the_film's_energy_over_that_phase's_crystal_meV_per_cation": {"r²SCAN+rVV10": 649.1, "r²SCAN": 554.1, "PBEsol": 529.7, "LDA": 628.5, "one-shot HSE06": 488.8, "HSE06": 488.1}, "its_own_crystal's_part_of_that_meV_per_cation": {"r²SCAN+rVV10": 44.8, "r²SCAN": 61.7, "PBEsol": 60.0, "LDA": 48.6, "one-shot HSE06": 71.9, "HSE06": 72.4}}, "r²SCAN+rVV10_stress": {"principal_strains_percent": [5.22, -7.93], "energy_gained_by_freeing_the_lattice_meV_per_cation": 195.0}, "r²SCAN+rVV10_polarisation": {"the_crystal's_bound_charge_by_formal_charges": "0.91 e on each face of the cell (56 μC/cm²), positive on the bottom"}, "levels_eV": {"the_top's_vacuum_over_the_bottom's": {"r²SCAN+rVV10": 0.0, "r²SCAN": 0.0, "PBEsol": 0.0, "LDA": 0.0, "HSE06": 0.0}, "about_the_edges": "Against the vacuum beside each face. The film's own edges are its last filled and first empty levels, wherever in the film they lie.", "the_film's_own_edges": {"r²SCAN+rVV10": {"top": {"ionisation_energy": 8.45, "electron_affinity": 3.5}, "bottom": {"ionisation_energy": 8.45, "electron_affinity": 3.5}, "gap": 4.94}, "one-shot HSE06": {"top": {"ionisation_energy": 9.23, "electron_affinity": 2.97}, "bottom": {"ionisation_energy": 9.23, "electron_affinity": 2.98}, "gap": 6.25}, "HSE06": {"top": {"ionisation_energy": 9.21, "electron_affinity": 3.1}, "bottom": {"ionisation_energy": 9.21, "electron_affinity": 3.1}, "gap": 6.11}}}, "r²SCAN+rVV10_structure": {"about": "Coordinations are Hoppe's effective ones, with their weighted bond lengths. An anion's charge is Bader's, with its hydrogens'. A face's anions are those down to 1.2 Å under its outer layer of cations.", "space_group_within_0.05_A": "P2/c", "its_cut_leaves_two_like_faces": false, "the_crystal": {"coordination": 6.8, "bond_A": 2.131, "bader_charge_e": 2.66, "anions": ["4 O on 3 cations at 2.10 Å, -1.32 e", "4 O on 4 cations at 2.17 Å, -1.34 e"]}, "layers_of_cations_from_the_top": {"coordination": [5.0, 5.8, 5.8, 5.0], "bond_A": [2.047, 2.095, 2.095, 2.047], "bader_charge_e": [2.59, 2.65, 2.65, 2.59]}, "spacings_between_them_A": [2.489, 2.84, 2.489], "their_changes_from_the_crystal's_percent": [-1.2, 12.7, -1.2], "each_face's_anions_and_any_foreign_ones_inside": {"top": ["2 O on 2 cations at 1.97 Å, -1.23 e", "2 O on 4 cations at 2.22 Å, -1.35 e"], "bottom": ["2 O on 2 cations at 1.97 Å, -1.23 e", "2 O on 4 cations at 2.22 Å, -1.35 e"]}, "cell_A": [[5.043, -0.315, 0.0], [-0.329, 5.054, 0.0], [0.0, 0.0, 23.9]], "fractional_positions": {"O": "0.5005 0.7495 0.7071; 0.9987 0.2487 0.7071; 0.0055 0.7570 0.6302; 0.4935 0.2412 0.6301; 0.4995 0.7335 0.5949; 0.9994 0.2647 0.5949; 0.5156 0.1908 0.5160; 0.9831 0.8072 0.5160; 0.9830 0.3072 0.4840; 0.5156 0.6908 0.4840; 0.4991 0.2336 0.4051; 0.9990 0.7647 0.4051; 0.0050 0.2570 0.3698; 0.4930 0.7413 0.3698; 0.4998 0.2496 0.2929; 0.9980 0.7488 0.2929", "Hf": "0.7495 0.9991 0.6636; 0.2495 0.4991 0.6635; 0.2494 0.9990 0.5669; 0.7494 0.4990 0.5519; 0.7491 0.9992 0.4481; 0.2491 0.4992 0.4331; 0.2490 0.9991 0.3365; 0.7490 0.4991 0.3363"}}, "notes_on_the_results": {"doubts": ["This film has left the phase that it was cut from, so its values are those of what it became, and its energy for each area isn't that phase's surface energy. ", "It had left that phase before its lattice was freed."]}, "run_times": ["a crystal's r²SCAN+rVV10 relaxation in VASP, with steps from PET-MAD, 6 runs (12 atoms): 264 to 519 s each on 8 vCPUs (AMD EPYC).", "a search of the faces with the learned potential PET-MAD, 2 runs (24 atoms): 218 to 551 s each on 16 vCPUs (AMD EPYC, Intel Xeon).", "a film's r²SCAN+rVV10 relaxation in VASP, with steps from PET-MAD, 7 runs (24 atoms): 166 to 2,122 s each on 16 vCPUs (AMD EPYC, Intel Xeon).", "relaxations with the learned potential PET-MAD (24 atoms): 37 s on 8 vCPUs (AMD EPYC).", "a film's single points in VASP, in r²SCAN+rVV10, r²SCAN, PBEsol and the LDA, with Bader's charges by critic2 (24 atoms): 339 s on 16 vCPUs (Intel Xeon).", "a film's one-shot HSE06 single point in VASP, after one in r²SCAN+rVV10 (24 atoms): 138 s on 16 vCPUs (Intel Xeon).", "a film's HSE06 single point in VASP, after one in r²SCAN+rVV10 (24 atoms): 978 s on 16 vCPUs (AMD EPYC).", "a crystal's single points in VASP, in r²SCAN+rVV10, r²SCAN, PBEsol and the LDA, with Bader's charges by critic2, 2 runs (12 atoms): 144 to 257 s each on 8 vCPUs (AMD EPYC).", "a crystal's one-shot HSE06 single point in VASP, after one in r²SCAN+rVV10, 3 runs (12 atoms): 109 to 135 s each on 8 vCPUs (AMD EPYC).", "a crystal's HSE06 single point in VASP, after one in r²SCAN+rVV10 (12 atoms): 427 s on 16 vCPUs (AMD EPYC).", "a crystal's HSE06 single point in VASP, after one in r²SCAN+rVV10, 2 runs (12 atoms): 583 to 599 s each on 32 vCPUs (AMD EPYC).", "a crystal's r²SCAN+rVV10 relaxation in VASP, with steps from PET-MAD, 3 runs (12 to 24 atoms): 415 to 482 s each on 16 vCPUs (AMD EPYC).", "a crystal's single points in VASP, in r²SCAN+rVV10, r²SCAN, PBEsol and the LDA, with Bader's charges by critic2 (12 atoms): 176 s on 16 vCPUs (AMD EPYC)."]}